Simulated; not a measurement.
{"formula": "CaFeRuSi2", "space_group": "I-4m2", "property": "optical response and colour of a metal", "method": {"name": "r²SCAN", "program": "dft", "known_error": "In our tests on 21 metals, its reflectance near 633 nm missed the measured one by 4 percentage points in the median, but by 19 to 28 in copper, TiN and AuAl₂, and in an earlier test by 38 in VN."}, "notes": ["The spectrum is that of independent particles, without local fields or spin–orbit coupling. The free electrons' damping isn't calculated, but taken as 0.1 eV. The transitions between bands are smeared by 0.1 eV, and their lifetimes, which would smooth peaks and dips, are left out.", "A reflectance is a flat surface's at normal incidence, and the colour is that of its mirror reflection in daylight. They and ε are means over polarisations. The film is free-standing and has that mean ε, and the sunlight is AM1.5G. The sphere is far smaller than the wavelength, and a value for a range is a mean over photon energy. The dip is the lowest clear local minimum from 390 to 750 nm, and its place is only rough.", "These are the figures of the magnetic order that is given, and can change much with that order. The plasma energy and colour can be far off if the moments are false.", "The lowest plasmon is taken as the first energy at which ε₁ rises through zero with an ε₂ under 2, or under 5 if that zero is sharp. The strongest peak of energy loss can lie far higher. Over 8 eV ε₁ often grazes zero, so the plasmon can be many eV wide, and another zero could have counted. Its energy hasn't been tested against measurement.", "The remaining notes are on the crystal's structure and ground state.", "r²SCAN puts the magnetic metals Cr, Fe and Co too low in energy beside many of their compounds, so one that has been made can seem unstable, most of all where that element is among its competing phases.", "r²SCAN can give a metal moments that are too large, or that the real one lacks, and can choose the wrong order."], "structure": {"cell": {"a": 3.957, "c": 10.382}, "sites": [["Ca", "2a", 0, 0, 0], ["Fe", "2c", 0, 0.5, 0.25], ["Ru", "2d", 0, 0.5, 0.75], ["Si", "4e", 0, 0, 0.3777]], "relaxed_in": "r²SCAN", "starting_structure": "a calculated one from the Alexandria database"}, "values": {"unscreened_plasma_energy_of_free_electrons_eV": 3.82, "least_unscreened_plasma_energy_over_polarisations_eV": 3.59, "polarisation_of_plasmon_and_onset": "none, as they are those of the mean ε", "lowest_plasmon_eV": 17.39, "interband_onset_eV": null, "reflectance_percent": {"450 nm": 45, "550 nm": 46, "633 nm": 49, "650 nm": 49}, "permittivity_at_633_nm": {"ε1": 3.9, "ε2": 19}, "dip_in_reflectance": {"wavelength_nm": 420, "reflectance_percent": 43}, "interband_ε2": {"0.5 eV": 20, "0.75 eV": 22, "1 eV": 20, "1.25 eV": 25, "1.5 eV": 21, "2 eV": 19, "3 eV": 12, "5 eV": 6.4}, "colour_CIELAB": {"L*": 75, "a*": 0, "b*": 2, "C*": 2}, "sunlight_absorbed_by_an_opaque_piece_percent": 49, "daylight_through_a_10_nm_film_percent": 27, "width_of_hyperbolic_range_eV": 0.0, "absorption_of_a_small_sphere_in_water_um2_per_um3": {"400 to 700 nm": 16, "700 to 1350 nm": 5.9}, "mean_interband_ε2_from_800_to_2500_nm": 22}, "ground_state": {"method": "r²SCAN", "program": "dft", "energy_above_hull_meV_per_atom": 26, "magnetic_order": "ferromagnetic"}, "notes_on_the_results": {"notes": ["The free electrons' plasma energy is 3.82 eV (3.9 across c and 3.6 along c). The mean ε₁ first rises through zero at 0.81 eV, but with an ε₂ of 24 that is too damped to count as a plasmon. The lowest zero that is sharp, or has little loss, is the plasmon at 17.39 eV.", "Up to 8 eV, the mean ε₂ of the transitions between bands has local peaks of 25 at 0.7 eV and 25 at 1.3 eV. It is already over 1 at 0.3 eV, the lowest energy that is looked at, so no onset is given. A clear window, in which it stays under 1 just above the plasmon, is looked for only where the plasmon lies under 5 eV.", "At 633 nm, depending on the polarisation, it reflects 51% across c and 46% along c, a contrast of 6 points by the unrounded values.", "The absorption of a small sphere of it in water has no strong, clear peak between 0.5 and 5 eV, but rises to 70 μm² per μm³ by 5 eV. The sphere's plasmon needs ε₁ near −3.5 and a small ε₂.", "From 2.48 eV to 4.46 eV, ε₁ is negative for one polarisation and positive for another, and that is the widest of several such stretches. But to count as hyperbolic it has to be larger in size than ε₂ in both, and no such range is 0.05 eV wide. Within that stretch it comes nearest at 2.68 eV, where ε is −2.4 + 14i across c and 2.2 + 9.5i along c."]}, "run_times": {"this_property": ["r²SCAN single point with independent-particle optics (5 atoms, 2,304 k-points, 1,152-point k-mesh for the optics, 67 bands, k·p interpolation between the k-points, spin-polarised): 2.2 min on 4 vCPUs (AMD EPYC)."]}}